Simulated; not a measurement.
{"formula": "Nb2PtSe2S4", "space_group": "C2/m", "property": "lattice thermal conductivity", "of": {"temperature_K": 300}, "method": {"name": "the phonons' Boltzmann equation with three-phonon, four-phonon and isotope scattering but none by electrons, and wave-like tunnelling between branches, on forces from r²SCAN+rVV10", "program": "The DFT code, phono3py 4.13 and FourPhonon 1.3, with our own scripts for the force constants", "known_error": "In our test on six metals, against the lattice's part in published calculations that have the electrons' scattering, three came within 15% and three were about 2 to 4 times too high, and four carbides and nitrides that we checked for their high values were 4 to 9 times too high."}, "notes": ["Se and S are ordered here on sites with like surroundings, over which a real sample may mix them at random. The conductivity is the ordered model's. Scattering by disorder is left out, so the disordered alloy's may be several times lower, above all where it mixes unlike masses.", "The conductivity is a mean over directions, for the perfect lattice as it is at 0 K, whether or not that survives to this temperature.", "The force constants were fitted to the forces in 158 randomly displaced supercells, without the long-range forces of Born charges, which need a gap.", "Across weak bonds the value is the least sure: in three layered crystals, other random supercells moved it by 11 to 24%, and the ratio of the best direction to the worst by up to 37%.", "The strongest bonds set the cubic forces' share, which says little of a loosely held atom.", "The carriers' medians are weighted by the heat that each mode carries, and that of the free path needn't be the product of the other two. These medians follow whichever modes still carry the heat, so more scattering can raise them.", "The carriers' speed along a direction is only its part that way, and the figures that name no direction are of the mean.", "Branches are counted from the lowest at each wavevector.", "The phonons' mesh has 950 wavevectors, and a listed mode's share of the heat is that of all its equivalent wavevectors together. The modes nearest Γ also stand for the longer waves that the mesh misses, so their shares, and those of the lowest frequencies, depend on the mesh.", "Tunnelling between branches is in the conductivity, and is left out of the shares of the heat and of the medians.", "The grains' walls are taken to scatter every phonon. The values by axis within one grain include tunnelling.", "The heat capacity and the diffusivity too are the vibrations' alone.", "The supercells' electrons are smeared by 0.2 eV, which weakens any anomaly that comes from the Fermi surface.", "Wavevectors q are in the reciprocal axes of the conventional cell.", "The values leave out spin–orbit coupling."], "structure": {"cell": {"a": 12.131, "b": 3.303, "c": 10.101, "beta": 115.55}, "sites": [["Pt", "2a", 0, 0, 0], ["Nb", "4i", 0.3243, 0, 0.7177], ["Se", "4i", 0.3447, 0, 0.4578], ["S", "4i", 0.0089, 0, 0.236], ["S", "4i", 0.2127, 0, 0.1229]], "relaxed_in": "r²SCAN+rVV10", "starting_structure": "a calculated one from the Open Quantum Materials Database"}, "values": {"conductivity_W_per_m_K": 15, "conductivity_by_axis_W_per_m_K": {"a": 2.8, "b": 27, "c": 11}, "principal_conductivities_W_per_m_K": [2.3, 16, 27], "isotopically_pure_conductivity_W_per_m_K": 15, "conductivity_in_100_nm_grains_W_per_m_K": 7.9, "conductivity_by_axis_within_one_100_nm_grain_W_per_m_K": {"a": 1.2, "b": 16, "c": 4.3}, "frequency_below_which_heat_is_carried_in_100_nm_grains_cm-1": {"50%": 84, "90%": 201}, "percent_of_heat_by_the_lowest_three_branches_in_100_nm_grains": 39, "lattice_thermal_diffusivity_mm2_per_s": 8.3, "isochoric_heat_capacity_MJ_per_m3_K": 1.83, "heat_carriers": {"median_free_path_nm": 76, "median_speed_km_per_s": 2.7, "median_lifetime_ps": 33, "percent_of_heat_capacity_that_carries_half_the_heat": 1.9}, "heat_carriers_along_the_best_direction": {"median_speed_km_per_s": 2.5, "median_lifetime_ps": 14, "percent_of_heat_capacity_that_carries_half_the_heat": 2.4}, "heat_carriers_along_the_worst_direction": {"median_speed_km_per_s": 1.1, "median_lifetime_ps": 76, "percent_of_heat_capacity_that_carries_half_the_heat": 0.23}, "frequency_below_which_heat_is_carried_cm-1": {"50%": 46, "90%": 162}, "percent_of_heat_by_frequency_cm-1": {"0 to 25": 16, "25 to 50": 37, "50 to 75": 10, "75 to 100": 10, "100 to 125": 10, "125 to 150": 6, "150 to 175": 3, "175 to 200": 3, "200 to 225": 3, "over 225": 3}, "percent_of_heat_by_branch": {"1": 16, "2": 22, "3": 22, "4": 6, "5": 9, "6": 5, "7 to 27": 20}, "modes_that_carry_the_most_heat": [{"branch": 3, "at": "q = (1/5, 0, 0)", "equivalent_wavevectors": 2, "frequency_cm-1": 22, "speed_km_per_s": 4.8, "lifetime_ps": 230, "percent_of_heat": 3.1}, {"branch": 3, "at": "q = (1/5, 0, −1/5)", "equivalent_wavevectors": 2, "frequency_cm-1": 23, "speed_km_per_s": 4.7, "lifetime_ps": 170, "percent_of_heat": 2.5}, {"branch": 3, "at": "q = (1/5, 1/19, −1/5)", "equivalent_wavevectors": 4, "frequency_cm-1": 33, "speed_km_per_s": 4.2, "lifetime_ps": 98, "percent_of_heat": 1.9}, {"branch": 3, "at": "q = (1/5, 1/19, 0)", "equivalent_wavevectors": 4, "frequency_cm-1": 31, "speed_km_per_s": 4.4, "lifetime_ps": 88, "percent_of_heat": 1.7}, {"branch": 3, "at": "q = (0, 1/19, 1/5)", "equivalent_wavevectors": 4, "frequency_cm-1": 43, "speed_km_per_s": 4.7, "lifetime_ps": 69, "percent_of_heat": 1.6}, {"branch": 2, "at": "q = (1/5, 1/19, −1/5)", "equivalent_wavevectors": 4, "frequency_cm-1": 23, "speed_km_per_s": 3.1, "lifetime_ps": 140, "percent_of_heat": 1.5}, {"branch": 3, "at": "q = (0, 0, 1/5)", "equivalent_wavevectors": 2, "frequency_cm-1": 40, "speed_km_per_s": 5.3, "lifetime_ps": 80, "percent_of_heat": 1.5}, {"branch": 2, "at": "q = (1/5, 1/19, 0)", "equivalent_wavevectors": 4, "frequency_cm-1": 22, "speed_km_per_s": 3.3, "lifetime_ps": 130, "percent_of_heat": 1.4}], "heat_capacity_weighted_anharmonic_linewidth_percent_of_frequency": 0.75, "cubic_forces_at_classical_thermal_displacements_percent_of_harmonic": 15, "four_phonon_percent_of_heat_carrying_phonons_scattering": 9, "tunnelling_percent_of_conductivity": 1}, "ground_state": {"method": "r²SCAN+rVV10", "program": "dft", "energy_above_hull_meV_per_atom": 38, "magnetic_order": "none"}, "notes_on_the_results": {"notes": ["The direction of the lowest principal value lies 11° from a.", "In r²SCAN+rVV10 the crystal has no gap, or one of under 0.1 eV. Heat that electrons carry, which is most of a good metal's, is left out, and so is their scattering of phonons. In our test, InAs, InSb and black phosphorus, whose calculated gaps are under 0.1 eV, came within 13% of their measured conductivities. Cu, TiC and θ-TaN came within 15% of the lattice's part in published calculations that have that scattering, but W was 4 times as high. Al was about 2 to 3.5 times as high as published even without it. TiN, HfN, TaC and NbC, which were checked for their high values, were 4 to 9 times as high as published lattice parts.", "The conductivity would be 14% higher without four-phonon scattering, and 5% lower in the relaxation-time approximation.", "Our own correction for the longest sound waves, which phono3py's mesh samples poorly, gives 9% of the conductivity.", "By the fitted force constants, the lowest optical mode at Γ is 68 cm⁻¹, moving the atoms mostly along b, with 68% of its kinetic energy on Pt, 16% on Se and 15% on Nb; and the lowest mode of the waves that double the cell, at q = (1, 0, 1/2), is 23 cm⁻¹, moving the atoms mostly along b, with 32% of its kinetic energy on Pt, 26% on Nb, 24% on Se and 18% on S. Under 40 cm⁻¹ the fit can be off by tens of cm⁻¹, and can hide a weak instability. A mode can be low because its atoms are heavy, so these shares needn't show which atom is held most loosely.", "A separate calculation of its harmonic spectrum, by frozen waves, found no imaginary mode at its own wavevectors."]}, "run_times": {"this_property": ["Drawing of randomly displaced supercells: 1 s on 4 vCPUs (AMD EPYC).", "r²SCAN+rVV10 single point, 162 runs: from 14 s (27 atoms, 36 k-points) to 97 s (45 atoms, 32 k-points) on 16 vCPUs (Intel Xeon), summing to 88 min.", "phono3py and FourPhonon, phonon Boltzmann transport with three-phonon scattering and randomly sampled four-phonon processes, after a fit of force constants to given forces (9 atoms, 950 three-phonon q-points): 3.9 min on 16 vCPUs (Intel Xeon).", "Together these used 24 vCPU-hours."]}}